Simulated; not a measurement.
{"formula": "K2RaU2O7", "space_group": "I4/mmm", "property": "magnetic ground state among collinear orders", "method": {"name": "r²SCAN+U (U = 1 eV on uranium)", "program": "dft", "known_error": "On oxides and halides of Ce and uranium we have tested it on only two measured magnets, which are too few to give its error."}, "notes": ["The moments are spins alone, and a site's is that within a sphere whose radius is about 0.4 of its atom's shortest bond.", "A label such as O2 counts that element's sites, in the structure's order.", "The values with spin–orbit coupling rest on a further run, with no atom moved and the spins started along c. All the others leave it out. A small change in an actinide's spin doesn't show that the coupling matters little.", "Nearly all the compounds of Ra from which the hull is built are copies of like elements' compounds, so a missing competing phase is likelier than usual.", "The moments on uranium are the spins alone, without the orbital moment, which opposes the spin and is usually as large or larger. The real moments on uranium, and their order, may be quite different, or they may vanish.", "In our tests on UO₂, CeO₂ and CeF₃, the gap in r²SCAN+U was about 1 to 3 eV too narrow (against the measured gaps in Chen and Kaltsoyannis, J. Phys. Chem. C 126, 11426, 2022; Lukens et al., Chemical Science, 2023; and Itoh et al., Journal of Luminescence, 2009).", "With spin–orbit coupling a gap in r²SCAN+U is usually too narrow, so it needn't be nearer the real one than the gap without."], "caution": "Some of these results are doubtful; see the notes after them.", "values": {"magnetic_order": "antiferromagnetic", "kind_of_order_is_decided_in_this_method": true, "net_moment_μB_per_formula_unit": 0.0, "site_moments_μB": {"U": [0.85, -0.85], "O2": [0.04, -0.04]}, "with_spin_orbit": {"sizes_of_spin_moments_μB": {"U": 0.79}}, "without_it_on_the_same_k_points": {"sizes_of_spin_moments_μB": {"U": 0.85}}, "list_of_orders": [{"order": "the ground state's order (spins opposed in all of the U–U pairs at 4.39 Å, all at 4.46 Å and half at 7.35 Å)", "energy_meV_per_magnetic_atom": -8.9}, {"order": "spins opposed in half of the U–U pairs at 4.39 Å, all at 4.46 Å and half at 7.35 Å", "energy_meV_per_magnetic_atom": -6.3}, {"order": "spins opposed in all of the U–U pairs at 4.39 Å, none at 4.46 Å and half at 7.35 Å", "energy_meV_per_magnetic_atom": -5.3}, {"order": "spins opposed in none of the U–U pairs at 4.39 Å, all at 4.46 Å and none at 7.35 Å", "energy_meV_per_magnetic_atom": -3.7}, {"order": "parallel spins", "energy_meV_per_magnetic_atom": 0}]}, "structure": {"cell": {"a": 4.393, "c": 22.238}, "sites": [["K", "4e", 0, 0, 0.1929], ["Ra", "2a", 0, 0, 0], ["U", "4e", 0, 0, 0.3998], ["O", "2b", 0, 0, 0.5], ["O", "4e", 0, 0, 0.3113], ["O", "8g", 0, 0.5, 0.0922]], "relaxed_in": "r²SCAN+U (U = 1 eV on uranium)", "starting_structure": "a guess, made by putting other elements into another crystal's structure, with its cell estimated from like compounds, by learned potentials and a fit to DFT's volumes"}, "ground_state": {"method": "r²SCAN+U", "program": "dft", "energy_above_hull_meV_per_atom": 0}, "notes_on_the_results": {"notes": ["By their coarse meshes of k-points, the list's energies can be several meV off.", "Spins are opposed in all of the U–U pairs at 4.39 Å and in all at 4.46 Å. The pairs that O bridges at over 140° are U–O–U at 4.39 Å (171°) and 4.46 Å (180°), all opposed.", "This is the lowest state found from nine collinear starts. The list's distances and energies, per U, are from rougher runs with fewer k-points, on the structure relaxed from parallel spins. With the full k-points, and relaxed only where that promised a gain, this state lies 8.9 meV per U below parallel spins. Relaxing this order promised next to no gain, so its structure is the one to which the parallel start relaxed. The list leaves out further states, from −3.6 up.", "The electrons with a U may settle in several states, and this is the lowest that a search found in this cell."]}}